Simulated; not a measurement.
{"series": "Loss of I from MHI2 as a radical, in the gas", "what_changes": "the central atom, M", "about": "These values are gathered from the members' own records, and the series may have further members that aren't given here. A pair of members is compared in the methods that have both. The methods disagree on it if two put it in opposite orders, each by more than any stated margin, and it's otherwise too close to tell if one is within that margin. Signs are counted likewise. A percentage is null where the mean size is within the margin. Agreement between methods doesn't show that they're right.", "quantities": [{"quantity": "the reaction's enthalpy at 298 K, in kJ/mol", "methods_and_checks": ["Single points, in Gaussian bases, on PBE0-D3(BJ) structures, with shared vibrational and spin–orbit terms. CCSD(T) is in a triple-zeta basis, with MP2's correction to quadruple zeta. A member may never have been made. The check that follows covers only the members that are marked as within it. On 36 measured main-group bond enthalpies (nearly all to H, halogens or alkyls, and none of them to Ga or In), ωB97M-V is off by a mean of 10 kJ/mol (3.1%), and passes the marks that were set beforehand."], "members": [{"member": "BHI2", "ωB97M-V": 337.8, "PBE0-D3(BJ)": 340.0, "r²SCAN-D4": 329.0, "ωB97M(2)": 346.4, "CCSD(T)": 341.7}, {"member": "AlHI2", "ωB97M-V": 332.2, "PBE0-D3(BJ)": 328.9, "r²SCAN-D4": 326.3, "ωB97M(2)": 340.0, "CCSD(T)": 338.3}, {"member": "GaHI2", "ωB97M-V": 280.4, "PBE0-D3(BJ)": 289.7, "r²SCAN-D4": 285.5, "ωB97M(2)": 297.2, "CCSD(T)": 297.3}, {"member": "InHI2", "ωB97M-V": 264.2, "PBE0-D3(BJ)": 268.9, "r²SCAN-D4": 263.4, "ωB97M(2)": 276.8, "CCSD(T)": 272.4}, {"member": "NHI2", "ωB97M-V": 127.2, "PBE0-D3(BJ)": 127.7, "r²SCAN-D4": 117.3, "ωB97M(2)": 139.0, "CCSD(T)": 135.6}], "agreement": {"margin": 4.0, "all methods": {"on_each_member's_sign": {"agree": 5, "disagree": 0}, "on_each_pair's_order": {"agree": 9, "disagree": 0, "too_close_to_tell": 1}}, "PBE0-D3(BJ) against ωB97M-V": {"on_each_member's_sign": {"agree": 5, "disagree": 0}, "on_each_pair's_order": {"agree": 10, "disagree": 0}, "mean_difference": 2.68, "mean_absolute_difference_as_percent_of_the_mean_size": 1.5, "mean_absolute_difference_in_changes_between_members_as_percent_of_their_mean_size": 6.0}, "r²SCAN-D4 against ωB97M-V": {"on_each_member's_sign": {"agree": 5, "disagree": 0}, "on_each_pair's_order": {"agree": 9, "disagree": 0, "too_close_to_tell": 1}, "mean_difference": -4.06, "mean_absolute_difference_as_percent_of_the_mean_size": 2.3, "mean_absolute_difference_in_changes_between_members_as_percent_of_their_mean_size": 7.8}, "ωB97M(2) against ωB97M-V": {"on_each_member's_sign": {"agree": 5, "disagree": 0}, "on_each_pair's_order": {"agree": 10, "disagree": 0}, "mean_difference": 11.5, "mean_absolute_difference_as_percent_of_the_mean_size": 4.3, "mean_absolute_difference_in_changes_between_members_as_percent_of_their_mean_size": 4.5}, "CCSD(T) against ωB97M-V": {"on_each_member's_sign": {"agree": 5, "disagree": 0}, "on_each_pair's_order": {"agree": 9, "disagree": 0, "too_close_to_tell": 1}, "mean_difference": 8.7, "mean_absolute_difference_as_percent_of_the_mean_size": 3.2, "mean_absolute_difference_in_changes_between_members_as_percent_of_their_mean_size": 5.8}}}, {"quantity": "the length of the bond that breaks, in Å", "methods_and_checks": ["Relaxed in PBE0-D3(BJ), in the DFT code. On 33 measured gas-phase bond lengths, PBE0-D3(BJ) is off by a mean of 0.009 Å (0.5%), and passes the marks that were set beforehand."], "members": [{"member": "BHI2", "PBE0-D3(BJ)": 2.101}, {"member": "AlHI2", "PBE0-D3(BJ)": 2.459}, {"member": "GaHI2", "PBE0-D3(BJ)": 2.469}, {"member": "InHI2", "PBE0-D3(BJ)": 2.649}, {"member": "NHI2", "PBE0-D3(BJ)": 2.07}]}]}